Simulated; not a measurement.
{"formula": "HgSn2Br4", "space_group": "Cc", "property": "Mössbauer parameters", "of": {"nucleus": "119Sn"}, "method": {"name": "r²SCAN+rVV10", "program": "dft", "known_error": "In our tests its isomer shifts missed 27 measured ones by 0.12 mm/s on average, and its splittings were typically a quarter off, and too large for tin(II)."}, "notes": ["The parameters are for atoms at rest. Velocities are for the γ ray of 23.87 keV. The splitting has the sign of eQVzz, for the excited level's tabulated quadrupole moment Q of −132 mb (Stone, IAEA, INDC(NDS)-0833, 2021). A site's number counts its element's sites in the structure's order.", "The isomer shift is against CaSnO₃ or SnO₂, from the density at the nucleus by a straight line that is fitted to the measured shifts of 27 sites. How well it ranks similar crystals hasn't been tested.", "Spin–orbit coupling is left out, which can move the gradients at and beside Hg and Sn. In our tests it moved some heavy elements' by next to nothing, and Bi's in Bi₂Se₃ by over half.", "The remaining notes are on the crystal's structure and ground state.", "The gap of a halide in r²SCAN+rVV10 is typically 25 to 35% too narrow, by our tests."], "structure": {"cell": {"a": 11.047, "b": 11.584, "c": 8.192, "beta": 113.98}, "sites": [["Hg", "4a", 0, 0.03, 0], ["Sn", "4a", -0.0111, 0.4843, 0.2233], ["Sn", "4a", 0.3528, 0.3181, 0.9051], ["Br", "4a", -0.0093, 0.2549, 0.7532], ["Br", "4a", 0.0507, 0.237, 0.2872], ["Br", "4a", 0.2007, 0.4891, 0.0746], ["Br", "4a", 0.2828, 0.0432, 0.8471]], "relaxed_in": "r²SCAN+rVV10", "starting_structure": "a calculated one from the Alexandria database"}, "values": {"sites": {"Sn1": {"isomer_shift_mm_per_s": 4.18, "quadrupole_splitting_mm_per_s": -0.22, "Vzz_1e21_V_per_m2": 2.52, "asymmetry": 0.64, "Vzz_axis": "at 87° to its shortest bond (to Br)"}, "Sn2": {"isomer_shift_mm_per_s": 3.81, "quadrupole_splitting_mm_per_s": 0.65, "Vzz_1e21_V_per_m2": -7.69, "asymmetry": 0.37, "Vzz_axis": "at 67° to its shortest bond (to Br)"}}, "mean_isomer_shift_mm_per_s": 3.99}, "ground_state": {"method": "r²SCAN+rVV10", "program": "dft", "energy_above_hull_meV_per_atom": 81, "magnetic_order": "none"}, "notes_on_the_results": {"notes": ["By Löwdin's projections, Sn1's valence shell holds 1.97 s and 1.46 p electrons, of which the p orbital along the axis of Vzz holds 0.47 electrons, and the two across it 0.50 each on average; Sn2's valence shell holds 1.94 s and 1.65 p electrons, of which the p orbital along the axis of Vzz holds 0.65 electrons, and the two across it 0.50 each on average. These counts move charge from anions to cations, so they compare only between sites with like neighbours, and to about 0.03 electron. In our tests an imbalance of under 0.2 electron followed the gradient poorly. In a few test crystals an s electron was worth about +3.6 mm/s of shift, and a p electron −0.4.", "The remaining notes are on the crystal's structure and ground state.", "The crystal's strongest bonds, judged by their lengths, formed chains before its relaxation, and now form a three-dimensional network."]}, "run_times": {"this_property": ["r²SCAN+rVV10 single point with electric field gradients (14 atoms, 100 k-points): 12 s on 16 vCPUs (AMD EPYC).", "r²SCAN+rVV10 single point (14 atoms, 100 k-points): 46 s on 16 vCPUs (Intel Xeon).", "Together these used 15 vCPU-minutes."]}}